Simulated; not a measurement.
{"formula": "Sr3Zn3In", "space_group": "Cmcm", "property": "orbital make-up of the electronic states", "method": {"name": "r²SCAN, with Löwdin's projections of the states", "program": "our DFT code", "known_error": "In our tests on 61 crystals, our DFT code and VASP agreed within 0.05 eV on a centre and 1 point on a share nine times in ten, but another choice of orbitals often changes a share by 10 to 60% of itself, and typically moves a centre by 0.1 eV, or by 0.3 for an early metal's d and 0.7 for a metal's p."}, "notes": ["Our DFT code projects the states on free atoms' orbitals, made orthogonal by Löwdin's method, and our own script averages over energy, so counts and shares are approximate.", "A shell's centre is the mean energy of the middle 80% of its filled states, over all its element's atoms, and its marks are the means around their 10% and 90% points. Its count includes its share of the bonds, so a formally empty shell has one too.", "In our tests against measurement (in arXiv:1505.05245 and arXiv:2007.11150), r²SCAN put the d states of Zn and Cd 1.6 to 3.2 eV too high.", "Energies are from the Fermi level, and states are counted down to −17 eV. A shell may have gaps between its marks, so its centre is a mean and needn't be a level. Weight in a distant band can pull a mark far out, and the centre too.", "Densities of states are of both spins, and are converged to about 5%, except beside narrow peaks and in dips. Those at the Fermi level are averaged over about 0.1 eV, so beside a steep edge they take in its tail.", "The rest of the states lies in shells that aren't named, such as most elements' outer s, or in no orbital, as between the atoms. Most metals' empty p shells aren't projected on, so their neighbours' counts and shares take in part of that weight.", "The empty d shell of Sr is projected on for the shares, and not for the counts.", "The d shell of Sr is wide enough to take in part of the neighbours' states, so its weight at the Fermi level can be too high.", "These states are calculated without spin–orbit coupling, which would split In 5p."], "values": {"filled_shells": {"Zn 3d": {"electrons_per_atom": 10.0, "centre_eV": -7.39, "lower_mark_eV": -7.6, "upper_mark_eV": -7.1}, "In 5s": {"electrons_per_atom": 1.6, "centre_eV": -5.36, "lower_mark_eV": -7.6, "upper_mark_eV": -2.2}, "In 5p": {"electrons_per_atom": 3.7, "centre_eV": -1.64, "lower_mark_eV": -4.7, "upper_mark_eV": -0.4}}, "states_at_the_fermi_level_per_eV_per_atom": 0.45, "mean_states_per_eV_per_atom_in_ranges_from_the_fermi_level": {"−1.5 to 0 eV": 0.53, "−0.3 to 0 eV": 0.5, "0 to 0.3 eV": 0.55, "0 to 1.5 eV": 0.67}, "shares_at_the_fermi_level_percent": {"Sr 4d": 55, "In 5p": 13, "Zn 3d": 1, "the rest": 31}, "states_at_the_fermi_level_per_eV_per_atom_of_its_element": {"Sr 4d": 0.58, "Zn 3d": 0.006, "In 5s": 0.016, "In 5p": 0.41}}, "structure": {"cell": {"a": 4.679, "b": 11.509, "c": 14.815}, "sites": [["Sr", "4c", 0, 0.0101, 0.25], ["Sr", "8f", 0, 0.2813, 0.6033], ["Zn", "4c", 0, 0.3142, 0.25], ["Zn", "8f", 0, 0.431, 0.0958], ["In", "4a", 0, 0, 0]], "relaxed_in": "r²SCAN", "starting_structure": "a calculated one from the Alexandria database"}, "ground_state": {"method": "r²SCAN", "program": "our DFT code", "energy_above_hull_meV_per_atom": 16, "magnetic_order": "none"}, "notes_on_the_results": {"notes": ["Within 1.5 eV of the Fermi level the density of states, per eV and atom and averaged over about 0.1 eV, is highest (0.87) at +0.50 eV. Within 1.5 eV of the Fermi level it is lowest (0.34) at the lower end of that range."]}, "run_times": {"this_property": ["Our DFT code, r²SCAN single point with density of states, 2 runs (14 atoms, 192 k-points, 1,125-point k-mesh for the density of states): 55 to 60 s each on 16 vCPUs (AMD EPYC).", "Of these, the runs added for the analysis of the shells (methods run: r²SCAN) used 16 vCPU-minutes.", "Of these, the runs added for the analysis of the Fermi level (methods run: r²SCAN) used 15 vCPU-minutes.", "A calculation may also rest on runs that weren't added for it."]}}